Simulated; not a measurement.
{"material": "NiSb on CdTe(001)", "family": "semiconductors under one contact", "design": {"semiconductor": "CdTe", "face": "(001)", "contact": "NiSb"}, "name": "NiSb on CdTe(001)", "semiconductor": "CdTe", "semiconductor_face": "(001)", "contact": "NiSb", "contact_structure": "NiAs type", "contact_space_group": "P6_3/mmc", "spin": "none, so any magnetic order is left out", "terminating_element": null, "segregated_element": null, "method": "Periodic cells of alternating semiconductor and contact, each with two interfaces and its own orientation of the contact, which takes the strain. The learned potential PET-MAD chose each cell's endings and arrangement. Our DFT code then relaxed all but the semiconductor's middle in r²SCAN (PAW, 480 eV). A barrier joins r²SCAN's Fermi level to the bulk's HSE06 band edges through the electrostatic potential in that middle, with spin–orbit coupling in the valence edge. It and the interface energy are means of the cell's two interfaces. The interface energy is against the bulk semiconductor and the strained contact, whose strain energy is the learned potential's, at the chemical potentials given, which are in the middle of any range that is left free, and against the pure element for any added atoms. That with no reservoir has each cell at the potentials that favour it least, of those that the two crystals allow. A relaxation has settled once its forces are under 0.12 eV/Å and the next step promises under 0.03 eV, or once they are under 0.35 eV/Å and two steps have gained under 0.03 eV.", "check_against_measurements": {"summary": "The calculated electron barriers were compared with 84 published values, for cleanly laid metals and a few silicides on 16 semiconductors, and their difference between two semiconductors under one contact was 0.42 eV off (root mean square), or 0.38 eV without two partly finished cases. Diamond, SiC, GaN and ZnO were then set aside, as their barriers had been 0.6 to 1.2 eV off in separate checks of changing the contact, and on the other eleven it was 0.30 eV off, against 0.58 eV for predicting none, with barriers that were 0.16 eV too low on average, and nearly 0.4 eV on ZnS, ZnTe and CdTe. The difference between two contacts on one III–V crystal was worse than predicting none, and so was that between two nitrides or other such compounds on Si or Ge. On Ge, counting a later comparison, six of the seven contacts that were calculated under 0.35 eV measure 0.49 to 0.60. The ordered alloys, InAs, GaSb, AlSb, AlP, BP, BAs, BeTe, CdSe, the polar faces of CdS, compound contacts on any of these but Si and Ge, hole barriers, interface energies and the effect of changing the face are unchecked.", "properties": {"electron barrier": {"bar": "missed, with an error in a change of 0.42 eV, against a bar of 0.40 and 1.50 for predicting no change, once two partly finished cases are counted", "least_change_taken_as_resolved": "0.45 eV"}}, "failed": {"a barrier's change between two contacts on one III–V crystal": "an error in a change of 0.22 eV, against a bar of 0.40 and 0.17 for predicting no change", "a barrier's change between two nitrides or other such compounds on Si or Ge": "an error in a change of 0.36 eV, against a bar of 0.40 and 0.26 for predicting no change"}}, "notes": ["with one cell, the barrier is that of the arrangement found, and another search could give a different one", "every interface is clean and at 0 K; the search lets the outer 3 to 4 Å of each crystal mix, which for a reactive metal can take up most or all of the contact, as that may be only 11 Å thick", "the search is short and can miss the lowest arrangement, and the barriers have no image lowering or band bending", "the k-mesh is shifted to leave out the zone's centre, so states at a band's very edge aren't sampled; a negative barrier means that the Fermi level lies in the band, and its size is rough", "VASP supplied the band edges' small steps from the k-mesh to the true extrema, and the spin–orbit shift"], "electron_barrier_eV": 0.75, "hole_barrier_eV": 0.49, "hse06_band_gap_eV": 1.24, "interface_energy_J_per_m2": 0.71, "interface_energy_with_no_reservoir_J_per_m2": 0.94, "values_are": "means over the cells", "cells_without_a_result": 0, "barrier_standard_error_eV": 0.14, "barrier_standard_error_is": "from the 0.14 eV by which such a contact's cells usually scatter", "chemical_potentials_against_the_elements_eV": {"Cd": -0.57, "Te": -0.57, "Ni": -0.25, "Sb": -0.25}, "cells": [{"contact_face": "(0001)", "contact_strains_percent": [0.1, -3.6], "area_angstrom2": 64.6, "formula": "Cd22Ni25Sb30Te21", "electron_barrier_eV": 0.75, "hole_barrier_eV": 0.49, "interface_energy_J_per_m2": 0.71, "k_mesh": [4, 4, 1], "largest_force_eV_per_angstrom": 0.064, "relaxation_settled": true, "thickest_mixed_layer_angstrom": 0.0, "contact_atoms": 55, "contact_atoms_over_3.6_angstrom_from_the_semiconductors": 44, "structure_from_the_learned_potential": {"lattice_angstrom": [[4.639, 4.639, 0.0], [-9.278, 4.639, 0.0], [-0.265, -1.186, 39.716]], "species": ["Sb", "Sb", "Sb", "Sb", "Sb", "Ni", "Ni", "Ni", "Ni", "Ni", "Sb", "Sb", "Sb", "Sb", "Sb", "Cd", "Cd", "Te", "Te", "Te", "Cd", "Cd", "Cd", "Te", "Te", "Te", "Cd", "Cd", "Cd", "Te", "Te", "Te", "Cd", "Cd", "Cd", "Te", "Te", "Te", "Cd", "Cd", "Cd", "Te", "Te", "Te", "Cd", "Cd", "Cd", "Te", "Te", "Te", "Cd", "Cd", "Cd", "Te", "Te", "Te", "Cd", "Cd", "Sb", "Sb", "Sb", "Sb", "Sb", "Ni", "Ni", "Ni", "Ni", "Ni", "Sb", "Sb", "Sb", "Sb", "Sb", "Ni", "Ni", "Ni", "Ni", "Ni", "Sb", "Sb", "Sb", "Sb", "Sb", "Ni", "Ni", "Ni", "Ni", "Ni", "Sb", "Sb", "Sb", "Sb", "Sb", "Ni", "Ni", "Ni", "Ni", "Ni"], "cartesian_positions_angstrom": [[1.666, 2.163, -14.335], [-4.833, 4.015, -14.295], [-1.084, 4.963, -14.299], [-3.909, 7.737, -14.279], [-1.989, 1.241, -14.268], [-2.682, 3.381, -13.098], [1.056, 4.312, -13.065], [-5.494, 6.169, -13.044], [-1.773, 7.09, -12.995], [0.174, 0.604, -12.994], [-3.334, 5.473, -11.829], [-0.54, 2.786, -11.836], [3.16, 3.671, -11.822], [0.404, 6.449, -11.829], [-6.937, 4.57, -11.672], [0.144, 0.001, -9.573], [-4.765, 4.681, -9.42], [-0.017, 2.482, -8.354], [0.025, 6.784, -8.326], [-4.636, 7.011, -7.923], [-2.309, 2.315, -6.631], [-2.127, 6.952, -6.523], [2.124, 2.326, -6.53], [-2.32, 4.639, -4.92], [-6.959, 4.639, -4.92], [2.32, 4.639, -4.92], [0.0, 0.0, -3.28], [0.0, 4.639, -3.28], [-4.639, 4.639, -3.28], [0.0, 2.32, -1.64], [0.0, 6.959, -1.64], [-4.639, 6.959, -1.64], [-2.32, 6.959, 0.0], [2.32, 2.32, 0.0], [-2.32, 2.32, 0.0], [-6.959, 4.639, 1.64], [2.32, 4.639, 1.64], [-2.32, 4.639, 1.64], [0.0, 4.639, 3.28], [-4.639, 4.639, 3.28], [0.0, 0.0, 3.28], [0.0, 6.959, 4.92], [-4.639, 6.959, 4.92], [0.0, 2.32, 4.92], [2.314, 2.28, 6.564], [-2.31, 2.357, 6.566], [-2.318, 6.961, 6.554], [2.298, 4.638, 8.153], [-2.395, 4.667, 8.215], [-6.89, 4.614, 8.218], [-4.633, 9.089, 9.732], [-0.032, 4.844, 9.764], [-4.637, 4.631, 10.008], [-0.052, 2.318, 11.149], [-4.481, 6.984, 11.61], [-0.173, 6.941, 11.652], [2.249, 2.462, 12.683], [-2.298, 2.167, 12.816], [2.382, 4.628, 14.938], [-1.362, 3.791, 15.078], [-7.802, 5.654, 15.088], [-4.133, 6.552, 15.087], [-5.106, 2.859, 15.101], [-4.776, 8.731, 16.258], [-2.931, 2.148, 16.273], [0.783, 3.176, 16.305], [-1.998, 5.899, 16.326], [-5.711, 5.002, 16.362], [-3.57, 4.313, 17.532], [-0.781, 1.59, 17.543], [-2.649, 8.04, 17.56], [-6.34, 7.154, 17.555], [0.148, 5.292, 17.599], [-5.724, 4.986, 18.915], [-2.01, 5.897, 18.911], [0.784, 3.129, 18.902], [-4.786, 8.715, 18.888], [-2.92, 2.208, 18.911], [-5.081, 2.836, 20.193], [-1.361, 3.763, 20.202], [-7.866, 5.631, 20.192], [-4.153, 6.551, 20.187], [2.349, 4.701, 20.193], [-5.722, 4.986, 21.488], [-2.002, 5.911, 21.494], [0.784, 3.136, 21.489], [-4.781, 8.697, 21.478], [-2.935, 2.203, 21.496], [-3.577, 4.354, 22.78], [0.141, 5.281, 22.796], [-6.345, 7.13, 22.778], [-2.645, 8.055, 22.787], [-0.78, 1.566, 22.785], [-5.713, 4.983, 24.075], [-2.024, 5.911, 24.089], [0.796, 3.136, 24.069], [-4.791, 8.686, 24.07], [-2.932, 2.213, 24.065]]}, "structure_relaxed_in_r2scan": {"lattice_angstrom": [[4.639, 4.639, 0.0], [-9.278, 4.639, 0.0], [-0.254, -1.202, 39.81]], "species": ["Sb", "Sb", "Sb", "Sb", "Sb", "Ni", "Ni", "Ni", "Ni", "Ni", "Sb", "Sb", "Sb", "Sb", "Sb", "Cd", "Cd", "Te", "Te", "Te", "Cd", "Cd", "Cd", "Te", "Te", "Te", "Cd", "Cd", "Cd", "Te", "Te", "Te", "Cd", "Cd", "Cd", "Te", "Te", "Te", "Cd", "Cd", "Cd", "Te", "Te", "Te", "Cd", "Cd", "Cd", "Te", "Te", "Te", "Cd", "Cd", "Cd", "Te", "Te", "Te", "Cd", "Cd", "Sb", "Sb", "Sb", "Sb", "Sb", "Ni", "Ni", "Ni", "Ni", "Ni", "Sb", "Sb", "Sb", "Sb", "Sb", "Ni", "Ni", "Ni", "Ni", "Ni", "Sb", "Sb", "Sb", "Sb", "Sb", "Ni", "Ni", "Ni", "Ni", "Ni", "Sb", "Sb", "Sb", "Sb", "Sb", "Ni", "Ni", "Ni", "Ni", "Ni"], "cartesian_positions_angstrom": [[1.664, 2.182, -14.372], [-4.827, 4.028, -14.341], [-1.088, 4.972, -14.351], [-3.909, 7.75, -14.334], [-2.001, 1.26, -14.32], [-2.69, 3.389, -13.172], [1.049, 4.315, -13.139], [-5.489, 6.179, -13.099], [-1.774, 7.103, -13.085], [0.164, 0.604, -13.067], [-3.325, 5.472, -11.827], [-0.558, 2.795, -11.841], [3.148, 3.678, -11.809], [0.409, 6.448, -11.833], [-6.948, 4.579, -11.711], [0.106, 0.0, -9.519], [-4.721, 4.632, -9.391], [-0.007, 2.492, -8.327], [0.023, 6.755, -8.282], [-4.637, 6.983, -7.928], [-2.301, 2.316, -6.616], [-2.13, 6.957, -6.505], [2.127, 2.32, -6.516], [-2.32, 4.639, -4.92], [-6.959, 4.639, -4.92], [2.32, 4.639, -4.92], [0.0, 0.0, -3.28], [0.0, 4.639, -3.28], [-4.639, 4.639, -3.28], [0.0, 2.32, -1.64], [0.0, 6.959, -1.64], [-4.639, 6.959, -1.64], [-2.32, 6.959, 0.0], [2.32, 2.32, 0.0], [-2.32, 2.32, 0.0], [-6.959, 4.639, 1.64], [2.32, 4.639, 1.64], [-2.32, 4.639, 1.64], [0.0, 4.639, 3.28], [-4.639, 4.639, 3.28], [0.0, 0.0, 3.28], [0.0, 6.959, 4.92], [-4.639, 6.959, 4.92], [0.0, 2.32, 4.92], [2.314, 2.289, 6.548], [-2.313, 2.355, 6.549], [-2.32, 6.961, 6.545], [2.306, 4.642, 8.134], [-2.382, 4.662, 8.195], [-6.883, 4.621, 8.193], [-4.628, 9.094, 9.692], [-0.019, 4.84, 9.732], [-4.631, 4.629, 9.971], [-0.022, 2.32, 11.134], [-4.441, 6.99, 11.546], [-0.168, 6.938, 11.607], [2.308, 2.432, 12.628], [-2.292, 2.203, 12.753], [2.368, 4.642, 14.949], [-1.372, 3.805, 15.049], [-7.811, 5.655, 15.048], [-4.142, 6.548, 15.065], [-5.124, 2.872, 15.081], [-4.779, 8.733, 16.303], [-2.939, 2.158, 16.311], [0.776, 3.165, 16.329], [-2.01, 5.906, 16.367], [-5.725, 5.007, 16.383], [-3.59, 4.316, 17.55], [-0.794, 1.585, 17.553], [-2.653, 8.038, 17.579], [-6.346, 7.142, 17.559], [0.131, 5.283, 17.606], [-5.727, 4.956, 18.952], [-2.017, 5.867, 18.952], [0.798, 3.117, 18.924], [-4.787, 8.694, 18.918], [-2.918, 2.193, 18.933], [-5.076, 2.82, 20.204], [-1.354, 3.75, 20.211], [-7.854, 5.613, 20.21], [-4.15, 6.535, 20.202], [2.362, 4.685, 20.212], [-5.72, 4.977, 21.522], [-2.002, 5.909, 21.523], [0.776, 3.135, 21.506], [-4.781, 8.695, 21.513], [-2.935, 2.2, 21.506], [-3.585, 4.361, 22.813], [0.139, 5.293, 22.832], [-6.359, 7.139, 22.812], [-2.658, 8.066, 22.829], [-0.786, 1.576, 22.822], [-5.724, 4.993, 24.107], [-2.028, 5.926, 24.106], [0.801, 3.158, 24.084], [-4.8, 8.707, 24.104], [-2.928, 2.236, 24.069]]}}], "notes_on_the_results": {"notes": ["the search could add or remove atoms at the chemical potentials given, as if from a reservoir, and the interface energy includes what that gained; had the two crystals been their only source, with pure elements left over, the same cells would give 0.94 J/m², or less if those elements reacted in turn", "the calculated gap is 0.2 to 0.4 eV narrower than the measured one"]}, "run_times": ["structure search with the learned potential PET-MAD (98 atoms): 565 s on 16 vCPUs (AMD EPYC).", "r²SCAN relaxation in our DFT code (98 atoms): 112 s on 16 vCPUs (AMD EPYC).", "r²SCAN single point in our DFT code (98 atoms): 688 s on 16 vCPUs (AMD EPYC)."]}